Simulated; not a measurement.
{"formula": "PdAs2O6", "space_group": "P-31m", "property": "lattice thermal conductivity", "of": {"temperature_K": 600}, "method": {"name": "the phonons' Boltzmann equation with three-phonon, four-phonon and isotope scattering but none by spins, and wave-like tunnelling between branches, on forces from r²SCAN", "program": "The DFT code, phono3py 4.13 and FourPhonon 1.3, with our own scripts for the force constants", "known_error": "In our test of r²SCAN near 300 K on 44 crystals that are bonded in three dimensions, it lay typically 13% above single crystals' measured values and 50% above polycrystals', and one in ten was off by a factor of 2. None of those was a metal or a magnet, or held hydrogen."}, "notes": ["The crystal is taken as perfectly ordered, and any mixing of its elements on one kind of site, as in a solid solution, would usually lower the conductivity, and greatly if their masses differ widely.", "The conductivity is a mean over directions, for the perfect lattice as it is at 0 K, whether or not that survives to this temperature.", "The force constants were fitted to the forces in 52 randomly displaced supercells, with Born charges found by perturbation theory with PBEsol+U, on the crystal as relaxed in that, with a U of 3.5 eV on Pd.", "The forces are those of the antiferromagnetic state that was calculated, at 0 K. Heat that the spins carry is left out, and so is their scattering of phonons. That scattering would lower the lattice's part, above all where the spins are disordered. In our test at 300 K, MnF₂, MnO and MnTe, and NiO and Fe₂O₃ with a U, came out at 0.7 to 1.4 times their measured conductivities, but Cr₂O₃ at 3.4 times.", "The strongest bonds set the cubic forces' share, which says little of a loosely held atom.", "The carriers' medians are weighted by the heat that each mode carries, and that of the free path needn't be the product of the other two. These medians follow whichever modes still carry the heat, so more scattering can raise them.", "Branches are counted from the lowest at each wavevector.", "The phonons' mesh has 1,331 wavevectors, and a listed mode's share of the heat is that of all its equivalent wavevectors together. The modes nearest Γ also stand for the longer waves that the mesh misses, so their shares, and those of the lowest frequencies, depend on the mesh.", "Tunnelling between branches is in the conductivity, and is left out of the shares of the heat and of the medians.", "The grains' walls are taken to scatter every phonon. The values by axis within one grain have the bulk crystal's tunnelling.", "The heat capacity and the diffusivity too are the vibrations' alone.", "Wavevectors q are in the reciprocal axes of the conventional cell.", "The remaining notes are on the crystal's structure and ground state.", "r²SCAN can choose the wrong magnetic order, or give one to a crystal that really has none."], "caution": "The crystal's structure or ground state is in some doubt; see the notes after the results.", "structure": {"cell": {"a": 4.842, "c": 4.688}, "sites": [["Pd", "1a", 0, 0, 0], ["As", "2d", "1/3", "2/3", 0.5], ["O", "6k", 0.3719, 0, 0.2838]], "relaxed_in": "r²SCAN", "starting_structure": "a calculated one from the Materials Project"}, "values": {"conductivity_W_per_m_K": 9.5, "conductivity_by_axis_W_per_m_K": {"a": 11, "b": 11, "c": 6.1}, "isotopically_pure_conductivity_W_per_m_K": 9.5, "conductivity_in_100_nm_grains_W_per_m_K": 6.8, "conductivity_by_axis_within_one_100_nm_grain_W_per_m_K": {"a": 8.1, "b": 8.1, "c": 4.1}, "frequency_below_which_heat_is_carried_in_100_nm_grains_cm-1": {"50%": 107, "90%": 362}, "percent_of_heat_by_the_lowest_three_branches_in_100_nm_grains": 70, "lattice_thermal_diffusivity_mm2_per_s": 2.7, "isochoric_heat_capacity_MJ_per_m3_K": 3.53, "heat_carriers": {"median_free_path_nm": 32, "median_speed_km_per_s": 3.6, "median_lifetime_ps": 8.3, "percent_of_heat_capacity_that_carries_half_the_heat": 1.2}, "frequency_below_which_heat_is_carried_cm-1": {"50%": 91, "90%": 263}, "percent_of_heat_by_frequency_cm-1": {"0 to 50": 12, "50 to 100": 44, "100 to 150": 22, "150 to 200": 3, "200 to 250": 6, "250 to 300": 3, "300 to 350": 1, "350 to 400": 3, "over 400": 5}, "percent_of_heat_by_branch": {"1": 25, "2": 26, "3": 28, "4": 2, "5": 1, "6": 1, "7 to 27": 18}, "modes_that_carry_the_most_heat": [{"branch": 3, "at": "q = (1/11, 0, 0)", "equivalent_wavevectors": 6, "frequency_cm-1": 56, "speed_km_per_s": 7.6, "lifetime_ps": 29, "percent_of_heat": 6.5}, {"branch": 3, "at": "q = (1/11, 0, 1/11)", "equivalent_wavevectors": 12, "frequency_cm-1": 65, "speed_km_per_s": 7.0, "lifetime_ps": 18, "percent_of_heat": 5.9}, {"branch": 1, "at": "q = (1/11, 0, 1/11)", "equivalent_wavevectors": 12, "frequency_cm-1": 36, "speed_km_per_s": 3.7, "lifetime_ps": 32, "percent_of_heat": 3.0}, {"branch": 2, "at": "q = (1/11, 0, 1/11)", "equivalent_wavevectors": 12, "frequency_cm-1": 37, "speed_km_per_s": 4.1, "lifetime_ps": 24, "percent_of_heat": 2.6}, {"branch": 3, "at": "q = (0, 0, 1/11)", "equivalent_wavevectors": 2, "frequency_cm-1": 36, "speed_km_per_s": 5.5, "lifetime_ps": 53, "percent_of_heat": 2.0}, {"branch": 2, "at": "q = (1/11, 0, 0)", "equivalent_wavevectors": 6, "frequency_cm-1": 31, "speed_km_per_s": 4.3, "lifetime_ps": 20, "percent_of_heat": 1.5}, {"branch": 3, "at": "q = (1/11, 0, 2/11)", "equivalent_wavevectors": 12, "frequency_cm-1": 85, "speed_km_per_s": 5.7, "lifetime_ps": 8.8, "percent_of_heat": 1.5}, {"branch": 3, "at": "q = (1/11, 1/11, 0)", "equivalent_wavevectors": 6, "frequency_cm-1": 95, "speed_km_per_s": 7.0, "lifetime_ps": 10, "percent_of_heat": 1.4}], "heat_capacity_weighted_anharmonic_linewidth_percent_of_frequency": 1.8, "cubic_forces_at_classical_thermal_displacements_percent_of_harmonic": 16, "four_phonon_percent_of_heat_carrying_phonons_scattering": 7, "tunnelling_percent_of_conductivity": 4}, "ground_state": {"method": "r²SCAN", "program": "dft", "energy_above_hull_meV_per_atom": 0, "magnetic_order": "antiferromagnetic"}, "notes_on_the_results": {"notes": ["The conductivity would be 7% higher without four-phonon scattering, and 1% higher in the relaxation-time approximation.", "Our own correction for the longest sound waves, which phono3py's mesh samples poorly, gives 10% of the conductivity.", "Tunnelling isn't calculated again for the mean values without four-phonon scattering, with one isotope of each element and in grains, but is held at 0.35 W/(m K).", "By the fitted force constants, the lowest optical mode at Γ is 167 cm⁻¹, moving the atoms mostly along c, with 64% of its kinetic energy on Pd, 26% on O and 11% on As; and the lowest mode of the waves that double the cell, at A, is 99 cm⁻¹, moving the atoms mostly perpendicular to c, with 65% of its kinetic energy on As and 35% on O.", "A separate calculation of its harmonic spectrum, by frozen waves, found no imaginary mode at its own wavevectors.", "The remaining notes are on the crystal's structure and ground state.", "Without a U, the gap in r²SCAN of a compound with moments on an open d shell can be several times too narrow."]}, "run_times": {"this_property": ["Drawing of randomly displaced supercells: 2 s on 4 vCPUs (AMD EPYC).", "r²SCAN single point, 56 runs (spin-polarised): from 13 s (54 atoms, 2×2×2 k-mesh) to 93 s (90 atoms, 18 k-points) on 16 vCPUs (AMD EPYC), summing to 34 min.", "PBEsol+U single point, 2 runs (18 atoms, spin-polarised): 8 s (75 k-points) and 18 s (256 k-points) on 4 vCPUs (AMD EPYC).", "PBEsol+U relaxation (18 atoms, 75 k-points, spin-polarised, 6 steps): 9 s on 16 vCPUs (AMD EPYC).", "PBEsol+U single point with band energies, 3 runs (18 atoms, 256 k-points, spin-polarised): from 11 s (bands at 22 k-points) to 16 s (bands at 55 k-points) on 16 vCPUs (AMD EPYC), summing to 41 s.", "PBEsol+U DFPT permittivity and Born charges with their ground state (18 atoms, 75 k-points, 6×6×6 k-mesh for the field's response in a reduced basis, spin-polarised): 1.8 min on 16 vCPUs (AMD EPYC).", "phono3py and FourPhonon, phonon Boltzmann transport with three-phonon scattering and randomly sampled four-phonon processes, after a fit of force constants to given forces (9 atoms, 1,331 three-phonon q-points): 5.1 min on 16 vCPUs (AMD EPYC).", "Together these used 11 vCPU-hours."]}}